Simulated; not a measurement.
{"subject": "A step of wet etching: the Si–Si bond of SiH(SiH₃)F–SiH₃, attacked in water by peracetic acid, as an oxidant, with 3 further water molecules", "context": "The cluster is a free molecule that stands for one site of silicon, with no lattice to hold it. The etchant is met in mixtures of HF, H₂O₂ and acetic acid. Clusters and etchants are crossed systematically, so this needn't be a workable etch, and one step's rate isn't a film's etch rate.", "cluster_smiles": "F[SiH:1]([SiH3])[SiH3:2]", "etchant_smiles": "[OH:3][O:4]C(C)=O", "numbered_atoms": "1 is the centre, 2 leaves it, and 3 or an atom like it attacks, and parts from 4. Protons on N, O, S and halogens are free to move, so the names are of the starting forms.", "total_charge": 0, "method": {"search": "A learned potential (OrbMol-v2), with a correction for the solvent that we fitted to DFT, searched at random for the complexes, intermediates and saddles, with protons passing directly or by way of the other molecules. It kept only paths on which the named etchant breaks the named bond, though a water may bind the centre too, and which leave the cluster's other bonds whole. So an attack by another of the molecules, on another bond or on a capping group may be faster. Most of that search ran on a quicker network that we taught to copy the potential, which then refined the lowest. All structures are closed shells, so no path by way of radicals, or of the solid's own electrons and holes, was searched.", "structures_and_vibrations": "B3LYP-D4 in PySCF, in a C-PCM continuum of water with SMD's radii (but at least 2 Å for metals), then converged the lowest candidates, followed each saddle downhill to both its ends by relaxations in short steps, and gave the vibrations, by differences of its forces. Its basis is def2-SVP on H to F, and def2-TZVP on heavier atoms without the main groups' f functions, with diffuse functions on N, chalcogens and halogens. Every structure, vibration and energy here is from DFT or beyond. ", "energies": "Final energies are single points by PySCF, in the def2-TZVPD basis with density fitting, in SMD's continuum of water at 25 °C, with SMD18's radii for Br and I and at least 2 Å for each metal. Elements past Kr have def2's scalar-relativistic core potentials, and there is no other relativity, no spin–orbit coupling and no counterpoise correction. The second continuum is C-PCM, with 1.2 times the van der Waals radii (1.32 Å for H, and at least 2.4 Å for metals) and no surface tensions. The values in a vacuum are on the same structures. There most ions with two or more negative charges don't bind their last electrons, which only the basis holds in. CCSD(T) is a composite estimate of its basis limit in a vacuum, with ωB97M-V's solvation energy added: Hartree–Fock in quadruple zeta, MP2's correlation extrapolated from triple and quadruple zeta (both by PySCF), and Psi4's DLPNO-CCSD(T) less its local MP2 in triple zeta, with its normal cut-offs, but for a tight one on pairs and looser ones on triples. The bases are jun-cc-pV(n+d)Z for H, B to F and Al to Cl, cc-pwCVnZ for the d block, and aug-cc-pwCVnZ less its highest diffuse shell for the heavier p block, with core potentials from Cu on. The d block's outer cores and the heavier p block's d shells are correlated, and other cores are frozen. On 14 small reactions of ours, the local approximation was 0.014 eV (0.6% of their mean size) from canonical CCSD(T) on average, and at most 0.04 eV (3%), and bound every complex a little too weakly.", "charges_and_bond_orders": "Charges, Wiberg's bond orders (both in intrinsic atomic orbitals) and frontier levels are ωB97M-V's in SMD. Atoms are numbered by their lines in that point's own structure, and angles are in degrees.", "free_energies": "A free energy adds to each method's energy the zero-point and thermal terms of a rigid rotor and harmonic oscillator, with Grimme's free-rotor entropy for soft modes, at 1 mol/L. Each state is the lowest arrangement that was found for it, with no symmetry number or entropy of conformers, so values are for one bond. Changes of conformer and of hydrogen bonds, the moves of protons away from an intermediate's centre or within the reactants' and products' complexes, and a metal's uptake of water are all taken to be fast.", "barriers_and_rates": "The barrier is the largest rise in free energy along the path, from the separate reactants, their complex, or any intermediate that is reached before that rise's top. B3LYP-D4, with estimated thermal terms, judges which minima off the path are so reached. But where such a minimum seemed deep enough to raise the barrier, and its way in lay within about 30 kJ/mol of that top, ωB97M-V at 25 °C settles it for all methods. Every method's barrier is along the path that is lowest by ωB97M-V, which needn't be its own lowest. Rates are Eyring's, with no tunnelling or recrossing. The continuum is that of pure water at 25 °C at every temperature, which is a rough stand-in for a hot or concentrated bath, and its own entropy is counted in the energy. Bringing molecules together costs a gas's entropy here, so a barrier from the separate reactants probably grows too fast with temperature, by roughly 15 kJ/mol in 100 K, and these rates give no reliable activation energy."}, "known_errors": "These calculations missed their check against measurements, in every method. On 31 measured rates of molecules in water, ωB97M-V's barriers are 13 kJ/mol (17%) off on average, which is over a hundredfold in rate. It orders 49 of 53 clearly different pairs of molecules' rates rightly, but its differences are about as far off as the measured ones are large. Against 19 etch rates of Si, Ge and their compounds, each taken as one site's barrier, it's 27 kJ/mol (30%) off, and orders only 16 of 21 clear pairs rightly, so it doesn't predict selectivities. Its 22 activation energies are 30 kJ/mol (51%) too low on average. No molecule tested an oxidation, fluoride's attack on Si, or any bond of Si or Ge but Si–O, and nothing tested HfO₂, ZrO₂, a low-k film or any III–V compound but AlN. For Si–Si and Si–H bonds, ωB97M-V's barriers are 4 kJ/mol (5%) off on average against five etch rates of silicon, in baths with no oxidant. In our oxidations by peroxides, ωB97M-V is on average 14 kJ/mol (about 12% of the barrier) above CCSD(T) at 100 highest saddles whose O–O is over 1.7 Å, by up to 49, but on average level with it at 292 shorter ones. So a barrier with a long O–O is probably too high, and its choice between two mechanisms with unlike O–O lengths is unreliable. The products' complex is the lowest oxidised form that was found, which may lie further steps beyond the last saddle. In our own tests, three new searches in place of the one, with an earlier and less thorough way of following them up, moved 102 barriers by 4 kJ/mol (6%) on average, 13 of them by over 10, and by at most 26. Converging and vibrating the structures again in a triple-zeta basis on every atom moved 21 smaller cases' barriers by 1.2 kJ/mol (1.4%) on average, and by at most 4. The forces leave out the grid's response. Adding it, on a finer grid, moved 34 structures' free energies by 0.3 kJ/mol on average (0.4% of a typical barrier), and by at most 3.", "separate_reactants": {"about": "The zero of every level is the cluster alone at 1 mol/L, and the etchant together with its waters at 1 mol/L, each in the continuum.", "cluster": {"centre": "Si2", "centre's_charge": 0.74, "centre's_neighbours": [{"atoms": "Si2–Si4", "group": "SiH₃, which leaves", "length_ang": 2.352, "bond_order": 0.97, "charge": 0.37}, {"atoms": "Si2–F1", "group": "F", "length_ang": 1.648, "bond_order": 0.59, "charge": -0.6, "hydrogen_bonds_accepted": 0, "angle_from_the_leaving_atom": 108}, {"atoms": "Si2–Si3", "group": "SiH₃", "length_ang": 2.352, "bond_order": 0.97, "charge": 0.37, "angle_from_the_leaving_atom": 114}, {"atoms": "Si2–H5", "group": "H", "length_ang": 1.486, "bond_order": 0.92, "charge": -0.14, "angle_from_the_leaving_atom": 110}], "highest_filled_eV": -9.706, "lowest_empty_eV": 0.716}, "etchant_with_its_waters": {"molecules": "C₂H₄O₃ + 3 H₂O", "highest_filled_eV": -11.032}}, "mechanism": "oxidation in several steps", "lowest_path_found": [{"point": "the reactants' complex", "molecules": "C₂H₄O₃ + Si₃H₇F + 3 H₂O", "free_energy_at_25_C_kJ_per_mol": {"ωB97M-V": 19.7, "PBE0-D3(BJ)": 23.5, "r²SCAN-D4": 21.5, "LC-ωPBE-D3(BJ)": 20.9, "ωB97M-V in C-PCM": 23.3}, "energy_without_thermal_terms_by_ωB97M-V_kJ_per_mol": -32.2, "centre": "Si2", "centre's_charge": 0.72, "centre's_neighbours": [{"atoms": "Si2–Si4", "group": "SiH₃, which leaves", "length_ang": 2.351, "bond_order": 0.97, "charge": 0.37}, {"atoms": "Si2–F1", "group": "F", "length_ang": 1.662, "bond_order": 0.56, "charge": -0.61, "hydrogen_bonds_accepted": 0, "angle_from_the_leaving_atom": 106}, {"atoms": "Si2–Si3", "group": "SiH₃", "length_ang": 2.353, "bond_order": 0.97, "charge": 0.37, "angle_from_the_leaving_atom": 116}, {"atoms": "Si2–H13", "group": "H", "length_ang": 1.483, "bond_order": 0.92, "charge": -0.15, "angle_from_the_leaving_atom": 113}]}, {"point": "saddle 1", "what": "Between the two ends of its descents, Si2–O5 forms, H24 moves from O5 to O10 and H29 moves from O10 to O12.", "unstable_mode_per_cm": "510i", "that_mode_mostly_changes": ["O10–H29", "O12–H29"], "free_energy_at_25_C_kJ_per_mol": {"ωB97M-V": 40.5, "PBE0-D3(BJ)": 38.2, "r²SCAN-D4": 30.1, "LC-ωPBE-D3(BJ)": 38.7, "ωB97M-V in C-PCM": 51.2}, "energy_without_thermal_terms_by_ωB97M-V_kJ_per_mol": -11.4, "centre": "Si2", "centre's_charge": 0.76, "centre's_neighbours": [{"atoms": "Si2–Si4", "group": "SiH₃, which leaves", "length_ang": 2.359, "bond_order": 0.95, "charge": 0.34}, {"atoms": "Si2–F1", "group": "F", "length_ang": 1.744, "bond_order": 0.44, "charge": -0.67, "hydrogen_bonds_accepted": 0, "angle_from_the_leaving_atom": 95}, {"atoms": "Si2–Si3", "group": "SiH₃", "length_ang": 2.355, "bond_order": 0.95, "charge": 0.34, "angle_from_the_leaving_atom": 120}, {"atoms": "Si2–O5", "group": "O(O)", "length_ang": 1.979, "bond_order": 0.36, "charge": -0.5, "hydrogen_bonds_accepted": 1, "angle_from_the_leaving_atom": 90}, {"atoms": "Si2–H13", "group": "H", "length_ang": 1.49, "bond_order": 0.89, "charge": -0.17, "angle_from_the_leaving_atom": 120}], "other_changing_bonds": [{"atoms": "O5–H24", "length_ang": 1.552, "bond_order": 0.17}, {"atoms": "O10–H24", "length_ang": 1.021, "bond_order": 0.67}, {"atoms": "O10–H29", "length_ang": 1.231, "bond_order": 0.4}, {"atoms": "O12–H29", "length_ang": 1.188, "bond_order": 0.44}]}, {"point": "intermediate 1", "what": "an adduct", "molecules": "Si₃C₂H₁₀O₃F⁻ + H₃O⁺ + 2 H₂O", "free_energy_at_25_C_kJ_per_mol": {"ωB97M-V": 37.3, "PBE0-D3(BJ)": 38.1, "r²SCAN-D4": 32.6, "LC-ωPBE-D3(BJ)": 38.1, "ωB97M-V in C-PCM": 51.2}, "energy_without_thermal_terms_by_ωB97M-V_kJ_per_mol": -17.6, "centre": "Si2", "centre's_charge": 0.76, "centre's_neighbours": [{"atoms": "Si2–Si4", "group": "SiH₃, which leaves", "length_ang": 2.359, "bond_order": 0.95, "charge": 0.34}, {"atoms": "Si2–F1", "group": "F", "length_ang": 1.748, "bond_order": 0.44, "charge": -0.67, "hydrogen_bonds_accepted": 0, "angle_from_the_leaving_atom": 94}, {"atoms": "Si2–Si3", "group": "SiH₃", "length_ang": 2.354, "bond_order": 0.95, "charge": 0.34, "angle_from_the_leaving_atom": 118}, {"atoms": "Si2–O5", "group": "O(O)", "length_ang": 1.982, "bond_order": 0.36, "charge": -0.49, "hydrogen_bonds_accepted": 1, "angle_from_the_leaving_atom": 91}, {"atoms": "Si2–H13", "group": "H", "length_ang": 1.489, "bond_order": 0.89, "charge": -0.17, "angle_from_the_leaving_atom": 120}], "imaginary_modes_counted_as_real_per_cm": ["19i"]}, {"point": "saddle 2", "what": "Between the two ends of its descents, Si4–O5 forms, Si2–Si4 breaks, O5–O6 breaks, H27 moves from O11 to O9 and H28 moves from O12 to O11.", "unstable_mode_per_cm": "495i", "that_mode_mostly_changes": ["O5–O6", "Si4–O5"], "free_energy_at_25_C_kJ_per_mol": {"ωB97M-V": 76.3, "PBE0-D3(BJ)": 63.4, "r²SCAN-D4": 30.4, "LC-ωPBE-D3(BJ)": 93.8, "ωB97M-V in C-PCM": 90.4}, "energy_without_thermal_terms_by_ωB97M-V_kJ_per_mol": 21.7, "centre": "Si2", "centre's_charge": 0.88, "centre's_neighbours": [{"atoms": "Si2–Si4", "group": "SiH₃, which leaves", "length_ang": 2.442, "bond_order": 0.72, "charge": 0.37}, {"atoms": "Si2–F1", "group": "F", "length_ang": 1.738, "bond_order": 0.44, "charge": -0.66, "hydrogen_bonds_accepted": 0, "angle_from_the_leaving_atom": 86}, {"atoms": "Si2–Si3", "group": "SiH₃", "length_ang": 2.354, "bond_order": 0.94, "charge": 0.32, "angle_from_the_leaving_atom": 117}, {"atoms": "Si2–O5", "group": "O(O)", "length_ang": 1.783, "bond_order": 0.54, "charge": -0.55, "hydrogen_bonds_accepted": 1, "angle_from_the_leaving_atom": 73}, {"atoms": "Si2–H13", "group": "H", "length_ang": 1.488, "bond_order": 0.89, "charge": -0.18, "angle_from_the_leaving_atom": 126}], "other_changing_bonds": [{"atoms": "Si4–O5", "length_ang": 2.563, "bond_order": 0.17}, {"atoms": "O5–O6", "length_ang": 1.656, "bond_order": 0.7}, {"atoms": "O11–H28", "length_ang": 1.435, "bond_order": 0.24}, {"atoms": "O12–H28", "length_ang": 1.062, "bond_order": 0.59}]}, {"point": "the products' complex", "molecules": "Si₃H₇OF + C₂H₄O₂ + 3 H₂O", "free_energy_at_25_C_kJ_per_mol": {"ωB97M-V": -511.9, "PBE0-D3(BJ)": -481.8, "r²SCAN-D4": -491.8, "LC-ωPBE-D3(BJ)": -501.8, "ωB97M-V in C-PCM": -509.7}, "energy_without_thermal_terms_by_ωB97M-V_kJ_per_mol": -573.6, "centre": "Si2", "centre's_charge": 1.27, "centre's_neighbours": [{"atoms": "Si2–Si4", "group": "SiH₃(O), which leaves", "length_ang": 3.155, "bond_order": 0, "charge": 1.02}, {"atoms": "Si2–F1", "group": "F", "length_ang": 1.644, "bond_order": 0.59, "charge": -0.6, "hydrogen_bonds_accepted": 0}, {"atoms": "Si2–Si3", "group": "SiH₃", "length_ang": 2.346, "bond_order": 0.94, "charge": 0.34}, {"atoms": "Si2–O5", "group": "O(Si)", "length_ang": 1.632, "bond_order": 0.75, "charge": -1.01, "hydrogen_bonds_accepted": 0}, {"atoms": "Si2–H13", "group": "H", "length_ang": 1.474, "bond_order": 0.89, "charge": -0.18}]}], "barrier": {"at_25_C_kJ_per_mol": {"ωB97M-V": 76.3, "PBE0-D3(BJ)": 63.4, "r²SCAN-D4": 32.6, "LC-ωPBE-D3(BJ)": 93.8, "ωB97M-V in C-PCM": 90.4}, "range_over_the_methods_kJ_per_mol": 61.2, "that_range_as_percent_of_ωB97M-V's_barrier": 80, "by_ωB97M-V_it_runs": "from the separate reactants to saddle 2", "its_parts_by_ωB97M-V_kJ_per_mol": {"energy_in_a_vacuum": 82.0, "the_continuum": -60.3, "zero_point_energy": 0.6, "thermal_enthalpy": -0.9, "minus_T_times_entropy": 55.0}, "the_same_rise_by_the_structures'_B3LYP-D4_kJ_per_mol": 61.8}, "rates": [{"celsius": 25, "barrier_by_ωB97M-V_kJ_per_mol": 76.3, "log10_of_the_rate_per_second_with_1_mol_per_L_of_etchant": {"ωB97M-V": -0.6, "PBE0-D3(BJ)": 1.7, "r²SCAN-D4": 7.1, "LC-ωPBE-D3(BJ)": -3.6, "ωB97M-V in C-PCM": -3.0}, "log10_of_the_dilute_rate_constant_from_the_separate_reactants_by_ωB97M-V_L_per_mol_s": -0.6}, {"celsius": 80, "barrier_by_ωB97M-V_kJ_per_mol": 87.0, "log10_of_the_rate_per_second_with_1_mol_per_L_of_etchant": {"ωB97M-V": 0.0, "PBE0-D3(BJ)": 1.9, "r²SCAN-D4": 6.6, "LC-ωPBE-D3(BJ)": -2.6, "ωB97M-V in C-PCM": -2.1}}], "net_reaction": {"about": "That bond's reaction with the neutral reagent, between separate molecules in the continuum with no explicit water, each at 1 mol/L but for water, which is pure. The path's own products may differ from these, as by taking up water. Against eight measured equilibria, ωB97M-V's net reactions are 28 kJ/mol (109%) too favourable for the four in which HF replaces a borate's OH, and 6 (47%) off on average for the rest.", "smiles": "CC(=O)OO + F[SiH]([SiH3])[SiH3] >> CC(=O)O + F[SiH]([SiH3])O[SiH3]", "free_energy_at_25_C_kJ_per_mol": {"ωB97M-V": -530.9, "PBE0-D3(BJ)": -501.8, "r²SCAN-D4": -509.1, "LC-ωPBE-D3(BJ)": -520.7, "CCSD(T)": -537.8, "ωB97M-V in C-PCM": -531.2}, "energy_without_thermal_terms_by_ωB97M-V_kJ_per_mol": -539.5}, "starts_in_the_search": 7170, "series": ["Si(SiH₃)–SiH₃, with H or F on the centre, in which what changes is the number of F groups on the centre", "SiH(SiH₃)F–SiH₃ with each etchant"], "structures_ang": {"the separate cluster": ["F -0.343 1.756 -1.430", "Si 0.253 0.349 -0.811", "Si -1.535 -1.158 -0.560", "Si 1.355 0.847 1.206", "H 1.220 -0.153 -1.822", "H -0.989 -2.445 -0.057", "H -2.519 -0.628 0.420", "H -2.216 -1.387 -1.861", "H 1.949 -0.410 1.734", "H 0.391 1.387 2.200", "H 2.435 1.843 0.982"], "the reactants' complex": ["F -3.836 1.048 1.387", "Si -2.390 0.455 0.821", "Si -2.171 1.319 -1.357", "Si -2.542 -1.886 0.977", "O 0.069 -0.308 0.168", "O 0.452 -1.220 -0.859", "C 1.260 -0.650 -1.784", "C 1.540 -1.613 -2.896", "O 1.663 0.492 -1.708", "O 2.459 1.558 2.587", "O 1.549 -0.937 2.156", "O 1.500 2.540 0.220", "H -1.404 1.028 1.769", "H -3.504 1.747 -1.862", "H -1.630 0.292 -2.282", "H -1.266 2.498 -1.369", "H -2.258 -2.515 -0.338", "H -3.912 -2.288 1.396", "H -1.574 -2.410 1.976", "H 2.146 1.958 1.736", "H 0.899 -1.334 -3.748", "H 2.590 -1.506 -3.202", "H 1.321 -2.648 -2.607", "H 3.423 1.657 2.577", "H 1.012 -1.220 2.912", "H 0.651 -0.598 0.965", "H 1.931 -0.052 2.410", "H 1.444 1.773 -0.391", "H 0.580 2.819 0.346"], "saddle 1": ["F 2.943 -2.272 -0.945", "Si 1.575 -1.223 -0.682", "Si 0.639 -2.588 0.992", "Si 0.780 -1.378 -2.898", "O 0.220 0.162 -0.278", "O -1.110 -0.205 -0.677", "C -2.016 -0.057 0.299", "C -3.376 -0.487 -0.159", "O -1.751 0.362 1.413", "O 0.589 2.644 -0.821", "O 0.525 1.208 2.719", "O 1.238 3.318 1.406", "H 2.435 -0.076 -0.277", "H 1.023 -2.083 2.343", "H 1.114 -3.998 0.904", "H -0.848 -2.626 0.958", "H 1.841 -1.855 -3.830", "H 0.286 -0.072 -3.418", "H -0.348 -2.346 -3.009", "H 1.230 0.542 2.691", "H -4.106 0.286 0.122", "H -3.408 -0.672 -1.239", "H -3.635 -1.414 0.379", "H 0.436 1.642 -0.694", "H 1.324 2.738 -1.450", "H -0.207 0.832 2.173", "H 0.976 2.508 1.973", "H 0.701 4.068 1.714", "H 0.933 3.041 0.292"], "intermediate 1": ["F -3.953 0.555 1.325", "Si -2.289 0.539 0.792", "Si -2.906 1.300 -1.348", "Si -2.040 -1.782 1.133", "O -0.366 0.714 0.344", "O -0.018 -0.196 -0.712", "C 0.849 0.312 -1.603", "C 1.097 -0.662 -2.716", "O 1.347 1.419 -1.508", "O 2.309 -1.995 1.996", "O 1.516 0.473 2.006", "O 3.139 1.916 0.622", "H -1.847 1.496 1.844", "H -3.681 2.570 -1.236", "H -3.810 0.313 -2.006", "H -1.776 1.556 -2.281", "H -2.372 -2.543 -0.105", "H -2.966 -2.274 2.193", "H -0.662 -2.180 1.531", "H 2.878 -2.189 1.234", "H 0.652 -1.643 -2.513", "H 0.657 -0.241 -3.634", "H 2.182 -0.755 -2.869", "H 1.529 -2.561 1.873", "H 2.229 1.050 1.554", "H 0.693 0.539 1.369", "H 1.838 -0.493 1.994", "H 2.575 1.919 -0.180", "H 3.194 2.843 0.904"], "saddle 2": ["F 0.580 -1.954 -3.496", "Si 0.291 -0.801 -2.228", "Si -2.047 -0.745 -2.502", "Si 1.195 -2.503 -0.729", "O 0.360 -0.084 -0.598", "O -0.167 1.485 -0.543", "C -1.169 1.660 0.283", "C -1.737 3.056 0.201", "O -1.636 0.797 1.026", "O 2.632 0.587 0.706", "O -0.417 -0.933 2.696", "O 1.914 -0.094 3.006", "H 1.080 0.267 -2.900", "H -2.457 -0.952 -3.920", "H -2.678 -1.835 -1.703", "H -2.659 0.533 -2.045", "H 2.543 -2.859 -1.256", "H 1.333 -2.280 0.730", "H 0.300 -3.679 -0.917", "H 1.892 0.670 3.608", "H -2.640 3.008 -0.429", "H -2.031 3.386 1.207", "H -1.030 3.765 -0.248", "H 2.245 0.239 2.060", "H 2.782 1.541 0.613", "H -0.383 -1.833 2.333", "H -0.843 -0.376 1.996", "H 0.921 -0.451 2.890", "H 1.829 0.384 0.158"], "the products' complex": ["F -1.478 -0.407 -3.323", "Si -1.397 -0.471 -1.682", "Si -2.092 -2.626 -1.070", "Si 1.751 -0.604 -1.518", "O 0.169 -0.186 -1.320", "O 1.600 1.944 0.632", "C 0.371 2.374 0.429", "C 0.234 3.284 -0.756", "O -0.574 2.047 1.148", "O 1.981 0.316 2.617", "O -1.503 -0.557 1.161", "O 0.579 -1.969 2.183", "H -2.221 0.674 -1.255", "H -2.382 -3.450 -2.275", "H -1.015 -3.294 -0.297", "H -3.325 -2.561 -0.244", "H 2.482 0.538 -2.111", "H 2.335 -0.960 -0.207", "H 1.838 -1.773 -2.428", "H 1.498 -0.543 2.483", "H 0.473 2.713 -1.667", "H -0.787 3.678 -0.824", "H 0.960 4.108 -0.685", "H 0.967 -2.489 1.463", "H 1.670 1.315 1.431", "H -1.195 0.370 1.268", "H -2.371 -0.591 1.591", "H -0.225 -1.544 1.792", "H 1.656 0.663 3.462"]}, "run_times": ["search by a learned potential (OrbMol-v2) plus a model of solvation (29 atoms): 951 s on 32 vCPUs (AMD EPYC).", "convergence of saddles, with the descents to their ends, by B3LYP-D4 in C-PCM water, in PySCF, 3 runs (29 atoms): 721 to 4,821 s each on 8 vCPUs (AMD EPYC, Intel Xeon).", "relaxation of the lowest candidates by B3LYP-D4 in C-PCM water, in PySCF, 3 runs (29 atoms): 455 to 1,059 s each on 8 vCPUs (AMD EPYC).", "vibrations by B3LYP-D4 in C-PCM water, in PySCF, 5 runs (29 atoms): 552 to 830 s each on 32 vCPUs (AMD EPYC, Intel Xeon).", "search by a learned potential (OrbMol-v2) plus a model of solvation, 3 runs (11 to 18 atoms): 21 to 634 s each on 16 vCPUs (AMD EPYC).", "relaxation of the lowest candidates by B3LYP-D4 in C-PCM water, in PySCF, 5 runs (8 to 18 atoms): 19 to 246 s each on 4 vCPUs (AMD EPYC).", "vibrations by B3LYP-D4 in C-PCM water, in PySCF, 4 runs (8 to 12 atoms): 50 to 217 s each on 4 vCPUs (AMD EPYC).", "vibrations by B3LYP-D4 in C-PCM water, in PySCF (18 atoms): 214 s on 16 vCPUs (AMD EPYC).", "search by a learned potential (OrbMol-v2) plus a model of solvation, 2 runs (8 to 9 atoms): 22 to 279 s each on 4 vCPUs (AMD EPYC).", "def2-TZVPD single points in PySCF, in four functionals in SMD water, and in ωB97M-V also in C-PCM and a vacuum, 5 runs (29 atoms): 649 to 774 s each on 8 vCPUs (AMD EPYC, Intel Xeon).", "def2-TZVPD single points in PySCF, in four functionals in SMD water, and in ωB97M-V also in C-PCM and a vacuum, 5 runs (8 to 18 atoms): 44 to 325 s each on 4 vCPUs (AMD EPYC)."]}